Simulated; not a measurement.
{"formula": "LaPO4", "space_group": "I4_1/amd", "property": "electric field gradients and quadrupole couplings", "method": {"name": "r²SCAN", "program": "dft", "known_error": "In our tests on 74 crystals, 83 quadrupole couplings of various elements lay typically 10% from the measured ones, and within 25% four times in five, though small ones can be far off."}, "notes": ["The gradients are for atoms at rest. Vzz is the tensor's principal value of largest size. A coupling is the size of eQVzz/h, for the isotope's tabulated quadrupole moment Q (Stone, IAEA, INDC(NDS)-0833, 2021).", "The remaining notes are on the crystal's structure and ground state.", "The gap in r²SCAN is typically 20 to 30% too narrow, by our tests."], "structure": {"origin_choice": 2, "cell": {"a": 7.233, "c": 6.326}, "sites": [["La", "4a", 0, 0.75, 0.125], ["P", "4b", 0, 0.25, 0.375], ["O", "16h", 0, 0.0811, 0.2255]], "relaxed_in": "r²SCAN", "starting_structure": "a calculated one from the Open Quantum Materials Database"}, "values": {"sites": {"La": {"Vzz_1e21_V_per_m2": -10.0, "asymmetry": 0.0, "Vzz_axis": "along c", "isotope": "139La", "quadrupole_coupling_size_MHz": 49.9, "highest_NQR_line_MHz": 10.7}, "P": {"Vzz_1e21_V_per_m2": -0.89, "asymmetry": 0.0}, "O": {"Vzz_1e21_V_per_m2": 8.76, "asymmetry": 0.08, "isotope": "17O", "quadrupole_coupling_size_MHz": 5.42, "highest_NQR_line_MHz": 1.62}}}, "ground_state": {"method": "r²SCAN", "program": "dft", "energy_above_hull_meV_per_atom": 42, "magnetic_order": "none"}, "notes_on_the_results": {"notes": ["The remaining notes are on the crystal's structure and ground state.", "The crystal lies 42 meV per atom above another structure of this formula, a measured one (COD 9001647) in space group P2_1/c."]}, "run_times": {"this_property": ["r²SCAN single point with electric field gradients (12 atoms, 6×6×6 k-mesh): 8 s on 4 vCPUs (AMD EPYC)."]}}